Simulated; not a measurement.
{"formula": "SrAg2Zn2", "space_group": "I4/mmm", "property": "orbital make-up of the electronic states", "method": {"name": "r²SCAN, with Löwdin's projections of the states", "program": "our DFT code", "known_error": "In our tests on 61 crystals, our DFT code and VASP agreed within 0.05 eV on a centre and 1 point on a share nine times in ten, but another choice of orbitals often changes a share by 10 to 60% of itself, and typically moves a centre by 0.1 eV, or by 0.3 for an early metal's d and 0.7 for a metal's p."}, "notes": ["Our DFT code projects the states on free atoms' orbitals, made orthogonal by Löwdin's method, and our own script averages over energy, so counts and shares are approximate.", "A shell's centre is the mean energy of the middle 80% of its filled states, over all its element's atoms, and its marks are the means around their 10% and 90% points. Its count includes its share of the bonds, so a formally empty shell has one too.", "In our tests against measurement (in arXiv:1505.05245 and arXiv:2007.11150), r²SCAN put the d states of Zn and Cd 1.6 to 3.2 eV too high.", "Energies are from the Fermi level, and states are counted down to −12 eV, or −17 for Zn 3d. A shell may have gaps between its marks, so its centre is a mean and needn't be a level. Weight in a distant band can pull a mark far out, and the centre too.", "Densities of states are of both spins, and are converged to about 5%, except beside narrow peaks and in dips. Those at the Fermi level are averaged over about 0.1 eV, so beside a steep edge they take in its tail.", "The empty d shell of Sr is projected on for the shares, and not for the counts.", "The d shell of Sr is wide enough to take in part of the neighbours' states, so its weight at the Fermi level can be too high."], "caution": "Some of these results are doubtful; see the notes after them.", "structure": {"cell": {"a": 4.511, "c": 10.797}, "sites": [["Sr", "2a", 0, 0, 0], ["Ag", "4e", 0, 0, 0.3731], ["Zn", "4d", 0, 0.5, 0.25]], "relaxed_in": "r²SCAN", "starting_structure": "a calculated one from the Alexandria database"}, "values": {"filled_shells": {"Ag 4d": {"electrons_per_atom": 9.9, "centre_eV": -5.19, "lower_mark_eV": -6.2, "upper_mark_eV": -4.4}, "Zn 3d": {"electrons_per_atom": 10.0, "centre_eV": -7.55, "lower_mark_eV": -7.7, "upper_mark_eV": -7.0}}, "states_at_the_fermi_level_per_eV_per_atom": 0.47, "mean_states_per_eV_per_atom_in_ranges_from_the_fermi_level": {"−1.5 to 0 eV": 0.32, "−0.3 to 0 eV": 0.42, "0 to 0.3 eV": 0.52, "0 to 1.5 eV": 0.47}, "shares_at_the_fermi_level_percent": {"Sr 4d": 31, "Ag 4d": 3, "the rest": 66}, "states_at_the_fermi_level_per_eV_per_atom_of_its_element": {"Sr 4d": 0.72, "Ag 4d": 0.036, "Zn 3d": 0.004}}, "ground_state": {"method": "r²SCAN", "program": "our DFT code", "energy_above_hull_meV_per_atom": 63, "magnetic_order": "none"}, "notes_on_the_results": {"notes": ["Within 1.5 eV of the Fermi level the density of states, per eV and atom and averaged over about 0.1 eV, is highest (0.54) at +0.50 eV. Within 1.5 eV of the Fermi level it is lowest (0.24) at −1.30 eV.", "The rest of the states lies in shells that aren't named, such as most elements' outer s, or in no orbital, as between the atoms. At the Fermi level it is so large that the named shells are a poor description. Most metals' empty p shells aren't projected on, so their neighbours' counts and shares take in part of that weight.", "The remaining notes are on the crystal's structure and ground state.", "Another structure of this formula, one from Alexandria in space group P4/nmm, lies 21 meV per atom below the crystal."]}, "run_times": {"this_property": ["Our DFT code, r²SCAN single point with density of states, 2 runs (5 atoms, 9×9×9 k-mesh, 16×16×16 k-mesh for the density of states): 29 to 31 s each on 4 vCPUs (AMD EPYC).", "Of these, the runs added for the analysis of the shells (methods run: r²SCAN) used 1.9 vCPU-minutes.", "Of these, the runs added for the analysis of the Fermi level (methods run: r²SCAN) used 2.1 vCPU-minutes.", "A calculation may also rest on runs that weren't added for it."]}}